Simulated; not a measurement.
{"material": "Cu₃Au(111) on HfO₂(210) (polar orthorhombic hafnia structure)", "family": "metal films on oxides and halides", "design": {"metal": "Cu3Au(111)", "substrate": "o-HfO2(210)"}, "interface": "Cu₃Au(111) on HfO₂(210) (polar orthorhombic hafnia structure)", "metal_structure": "L1₂", "model": "A clean film on a clean face, at 0 K. It is strained to a common cell with at least six of its atoms to a layer, and never to a smaller one or a multiple of that, even where the two lattices match, so it usually meets the face at many different sites. The work of adhesion is the work to part them, or twice the metal's surface energy if that is less. The contact angle follows from it by the Young–Dupré equation.", "method": "r²SCAN+rVV10 with PAW at 450 eV, in the DFT code. The learned potential PET-MAD searched for the face's reconstruction and the film's placing, and DFT relaxed the lowest that it found, with the ceramic's lower half held and the film's outer layers rigid. There is no dipole correction. Each material's crystal and surface energy, and an insulator's band edges, were calculated once beforehand, and aren't among this design's timed runs.", "check_against_measurements": {"summary": "The work of adhesion was compared with published wetting, mostly read at second hand (Harding 1970, Ogino 1973, Li 1992, Gladkikh 2015, and others). Nearly all is of liquid drops, whose works were divided by 0.78, the median ratio of the liquids' measured tensions to the calculated surface energies. On 46 pairs, changes were 0.73 J/m² off, against 0.84 for predicting none, but changes of substrate alone were no better than predicting none, and Fe, Co and Ni on silica came out about 1 J/m² too low. So the least change is supported only for a change of metal. A single contact angle, fitted to all pairs, does better, at 0.60. Pairs that reacted in the laboratory were left out, though some are allowed here, such as Ti on MgO. The angle was not scored, and the height and the barrier are unchecked. Three pairs that were found later, on Y₂O₃ and BaTiO₃, were missed by 0.4 to 0.6 J/m², and leave those figures nearly as they are. Only 16 of the listed crystals were compared, so the rest are unchecked, as are films of Sb, Bi and compounds.", "properties": {"work of adhesion": {"bar": "missed, with an error in a change of 0.73 J/m² where at most 0.45 was allowed, and 73% of signs right where 80% were needed", "least_change_taken_as_resolved": "0.8 J/m²"}}, "failed": {"a work of adhesion's change between two substrates": "an error in a change of 0.68 J/m², against a bar of 0.45 and 0.60 for predicting no change"}}, "warnings": ["To fit the cell, the film is strained by over 7% in one direction, far more than a thick film would hold. The work to part is that strained film's, while the metal's surface energy, which sets the contact angle and caps the work of adhesion, is the unstrained one.", "The film is perfectly ordered, and none of its elements is let gather at a face. Its contact angle is only formal."], "work_of_adhesion_J_per_m2": 1.11, "work_to_part_J_per_m2": 1.11, "work_to_part_before_sides_relax_J_per_m2": 1.55, "work_to_part_by_PET_MAD_J_per_m2": 0.75, "given_back_as_sides_relax_J_per_m2": {"film": 0.18, "ceramic": 0.26}, "contact_angle_degrees": 108, "metal_surface_energy_J_per_m2": 1.63, "ceramic_surface_energy_mean_of_both_faces_J_per_m2": 1.91, "first_layer_above_highest_ceramic_atom_angstrom": 1.99, "first_layer_to_nearest_ceramic_atom": {"Au–O": {"least_angstrom": 2.87, "mean_angstrom": 2.95, "film_atoms": 5, "film_atoms_near_the_least": 5, "near_means_within_angstrom": 0.35}, "Au–Hf": {"least_angstrom": 2.81, "mean_angstrom": 3.19, "film_atoms": 5, "film_atoms_near_the_least": 3, "near_means_within_angstrom": 0.35}, "Cu–O": {"least_angstrom": 1.98, "mean_angstrom": 2.73, "film_atoms": 15, "film_atoms_near_the_least": 5, "near_means_within_angstrom": 0.35}, "Cu–Hf": {"least_angstrom": 2.79, "mean_angstrom": 3.3, "film_atoms": 15, "film_atoms_near_the_least": 2, "near_means_within_angstrom": 0.35}}, "in_the_top_angstrom_of_a_cell_of_the_bare_face": "4 O and 2 Hf", "area_angstrom2": 114.2, "film_principal_strains": [0.037, -0.0792], "angle_as_laid_between_film_shortest_in_plane_bond_and_face_shortest_repeat_degrees": 0.0, "k_mesh": [5, 1, 1], "electron_barrier_with_HSE06_edges_eV": 2.81, "ceramic_HSE06_gap_on_its_mesh_eV": 6.14, "barrier_range_over_the_middle_atoms_eV": 1.03, "barrier_definition": "The bulk's HSE06 conduction edge, lined up on the electrostatic potential at the slab's middle atoms, less the slab's r²SCAN+rVV10 Fermi level. The range is the span of those atoms' line-ups. That span is between single sites of a thin, relaxed slab, and isn't the mean's error. In 173 test designs the innermost atoms alone moved the mean by at most about 0.25 eV.", "bulk_HSE06_and_r2SCAN_edges_seconds_on_16_CPUs": 103, "crystals": ["HfO₂ is indexed in Pca21, with a = 5.230 Å, b = 5.018 Å, c = 5.045 Å, as DFT relaxed it. It started from the Materials Project's entry mp-685097, which PET-MAD relaxed first.", "Cu₃Au is indexed in Pm-3m, with a = 3.716 Å, as DFT relaxed it. It started from the Crystallography Open Database's entry 9013496, which PET-MAD relaxed first."], "structure_relaxed_by_PET_MAD": {"cell_angstrom": [[0.0, 5.045, 0.0], [-22.634, 0.0, 0.0], [0.0, 0.0, 28.374]], "elements": ["O", "O", "Hf", "Hf", "Hf", "Hf", "O", "O", "O", "O", "O", "O", "O", "O", "O", "O", "O", "O", "Hf", "Hf", "Hf", "Hf", "O", "O", "O", "O", "Hf", "Hf", "Hf", "Hf", "O", "O", "O", "O", "O", "O", "O", "O", "O", "O", "O", "O", "Hf", "Hf", "Hf", "Hf", "O", "O", "O", "O", "Hf", "Hf", "Hf", "Hf", "O", "O", "O", "O", "O", "O", "O", "O", "O", "O", "O", "O", "Hf", "Hf", "Hf", "Hf", "O", "O", "O", "O", "Hf", "Hf", "Hf", "Hf", "O", "O", "O", "O", "O", "O", "O", "O", "O", "O", "O", "O", "Hf", "Hf", "Hf", "Hf", "O", "O", "Cu", "Cu", "Cu", "Cu", "Cu", "Cu", "Cu", "Cu", "Cu", "Cu", "Cu", "Cu", "Cu", "Cu", "Cu", "Au", "Au", "Au", "Au", "Au", "Cu", "Cu", "Cu", "Cu", "Cu", "Cu", "Cu", "Cu", "Cu", "Cu", "Cu", "Cu", "Cu", "Cu", "Cu", "Au", "Au", "Au", "Au", "Au", "Cu", "Cu", "Cu", "Cu", "Cu", "Cu", "Cu", "Cu", "Cu", "Cu", "Cu", "Cu", "Cu", "Cu", "Cu", "Au", "Au", "Au", "Au", "Au", "Cu", "Cu", "Cu", "Cu", "Cu", "Cu", "Cu", "Cu", "Cu", "Cu", "Cu", "Cu", "Cu", "Cu", "Cu", "Au", "Au", "Au", "Au", "Au"], "positions_angstrom": [[-1.118, 0.884, 5.508], [-12.435, 0.884, 5.508], [-11.105, 2.067, 6.302], [-22.422, 2.067, 6.302], [-5.376, 0.134, 6.146], [-16.693, 0.134, 6.146], [-6.917, 1.157, 5.5], [-18.234, 1.157, 5.5], [-3.79, 1.349, 6.277], [-15.107, 1.349, 6.277], [-3.675, 3.916, 6.505], [-14.992, 3.916, 6.505], [-9.489, 0.938, 6.467], [-20.806, 0.938, 6.467], [-9.478, 3.449, 6.583], [-20.796, 3.449, 6.583], [-6.132, 3.438, 6.861], [-17.449, 3.438, 6.861], [-7.842, 2.287, 6.874], [-19.159, 2.287, 6.874], [-2.191, 0.112, 7.008], [-13.508, 0.112, 7.008], [-0.951, 3.43, 7.223], [-12.268, 3.43, 7.223], [-5.636, 0.897, 7.959], [-16.953, 0.897, 7.959], [-4.301, 2.605, 7.928], [-15.618, 2.605, 7.928], [-9.731, 4.888, 8.193], [-21.048, 4.888, 8.193], [-0.27, 0.979, 8.012], [-11.587, 0.979, 8.012], [-8.145, 1.214, 8.583], [-19.462, 1.214, 8.583], [-8.065, 3.75, 8.79], [-19.382, 3.75, 8.79], [-2.804, 1.268, 8.686], [-14.121, 1.268, 8.686], [-2.764, 3.77, 8.994], [-14.081, 3.77, 8.994], [-10.512, 3.242, 9.258], [-21.829, 3.242, 9.258], [-1.077, 2.526, 9.221], [-12.394, 2.526, 9.221], [-6.578, 0.004, 9.523], [-17.895, 0.004, 9.523], [-5.469, 3.215, 9.529], [-16.786, 3.215, 9.529], [-9.982, 0.727, 10.255], [-21.304, 0.727, 10.248], [-8.825, 2.479, 10.289], [-20.161, 2.476, 10.295], [-2.966, 0.03, 10.569], [-14.294, 0.024, 10.56], [-4.852, 0.745, 10.546], [-16.166, 0.746, 10.554], [-1.321, 1.285, 10.855], [-12.636, 1.268, 10.841], [-1.228, 3.809, 11.082], [-12.538, 3.797, 11.094], [-7.318, 1.216, 11.042], [-18.626, 1.224, 11.044], [-7.236, 3.729, 11.239], [-18.546, 3.742, 11.236], [-3.746, 3.479, 11.804], [-15.067, 3.466, 11.8], [-5.586, 2.425, 11.585], [-16.922, 2.428, 11.591], [-11.037, 0.034, 11.86], [-22.366, 0.042, 11.885], [-9.758, 3.385, 11.902], [-21.054, 3.408, 11.898], [-3.06, 0.824, 12.632], [-14.365, 0.801, 12.62], [-1.87, 2.582, 12.7], [-13.203, 2.545, 12.671], [-7.459, 4.875, 12.892], [-18.801, 4.901, 12.878], [-9.228, 0.887, 12.98], [-20.554, 0.937, 12.939], [-5.833, 0.99, 13.161], [-17.142, 0.986, 13.194], [-5.852, 3.531, 13.343], [-17.187, 3.53, 13.348], [-0.374, 1.363, 13.286], [-11.672, 1.368, 13.254], [-0.334, 3.831, 13.517], [-11.656, 3.839, 13.561], [-8.372, 3.677, 14.313], [-19.756, 3.76, 14.291], [-10.005, 2.57, 13.776], [-21.372, 2.601, 13.779], [-4.269, 4.67, 13.685], [-15.594, 4.654, 13.669], [-2.981, 3.199, 14.301], [-14.279, 3.164, 14.276], [-16.959, 5.939, 16.279], [-12.289, 9.545, 15.318], [-30.754, 6.983, 16.372], [-26.137, 10.07, 16.461], [-21.59, 7.877, 16.568], [-19.324, 9.365, 16.147], [-14.818, 7.538, 16.073], [-32.855, 5.66, 16.363], [-28.269, 8.624, 16.402], [-23.709, 6.575, 16.415], [-17.039, 8.559, 16.471], [-12.548, 6.683, 16.548], [-30.662, 9.517, 16.165], [-26.03, 7.541, 16.131], [-21.535, 5.463, 16.396], [-19.278, 6.837, 16.322], [-14.606, 10.079, 16.376], [-33.071, 8.165, 16.52], [-28.385, 6.083, 16.134], [-23.759, 9.108, 16.3], [-18.426, 8.098, 18.545], [-13.898, 6.088, 18.636], [-31.958, 9.266, 18.562], [-27.444, 7.248, 18.382], [-22.939, 5.182, 18.535], [-20.651, 6.674, 18.596], [-16.093, 9.678, 18.57], [-11.63, 7.584, 18.694], [-29.788, 5.657, 18.366], [-25.253, 8.728, 18.471], [-18.376, 5.557, 18.422], [-13.858, 8.575, 18.412], [-32.011, 6.72, 18.576], [-27.519, 9.783, 18.596], [-22.99, 7.741, 18.622], [-20.643, 9.207, 18.548], [-16.121, 7.161, 18.478], [-11.668, 5.043, 18.449], [-29.735, 8.183, 18.518], [-25.208, 6.215, 18.542], [-19.87, 5.38, 20.728], [-15.343, 8.407, 20.728], [-33.451, 6.389, 20.728], [-28.924, 9.416, 20.728], [-24.397, 7.398, 20.728], [-17.607, 6.894, 20.728], [-13.08, 9.92, 20.728], [-31.187, 7.902, 20.728], [-26.66, 5.884, 20.728], [-22.134, 8.911, 20.728], [-19.87, 7.902, 20.728], [-15.343, 5.884, 20.728], [-33.451, 8.912, 20.728], [-28.924, 6.894, 20.728], [-24.397, 9.92, 20.728], [-17.607, 9.416, 20.729], [-13.08, 7.398, 20.729], [-31.187, 5.38, 20.729], [-26.66, 8.407, 20.729], [-22.134, 6.389, 20.729], [-16.852, 5.716, 22.874], [-12.325, 8.743, 22.874], [-30.433, 6.725, 22.874], [-25.906, 9.752, 22.874], [-21.379, 7.734, 22.874], [-19.116, 9.248, 22.874], [-14.589, 7.23, 22.874], [-32.696, 5.212, 22.874], [-28.169, 8.239, 22.874], [-23.642, 6.221, 22.874], [-16.852, 8.239, 22.874], [-12.325, 6.221, 22.874], [-30.433, 9.248, 22.874], [-25.906, 7.23, 22.874], [-21.379, 5.212, 22.874], [-19.116, 6.725, 22.874], [-14.589, 9.752, 22.874], [-32.696, 7.734, 22.874], [-28.169, 5.716, 22.874], [-23.642, 8.743, 22.874]]}, "structure_relaxed_by_DFT": {"cell_angstrom": [[0.0, 5.045, 0.0], [-22.634, 0.0, 0.0], [0.0, 0.0, 28.374]], "elements": ["O", "O", "Hf", "Hf", "Hf", "Hf", "O", "O", "O", "O", "O", "O", "O", "O", "O", "O", "O", "O", "Hf", "Hf", "Hf", "Hf", "O", "O", "O", "O", "Hf", "Hf", "Hf", "Hf", "O", "O", "O", "O", "O", "O", "O", "O", "O", "O", "O", "O", "Hf", "Hf", "Hf", "Hf", "O", "O", "O", "O", "Hf", "Hf", "Hf", "Hf", "O", "O", "O", "O", "O", "O", "O", "O", "O", "O", "O", "O", "Hf", "Hf", "Hf", "Hf", "O", "O", "O", "O", "Hf", "Hf", "Hf", "Hf", "O", "O", "O", "O", "O", "O", "O", "O", "O", "O", "O", "O", "Hf", "Hf", "Hf", "Hf", "O", "O", "Cu", "Cu", "Cu", "Cu", "Cu", "Cu", "Cu", "Cu", "Cu", "Cu", "Cu", "Cu", "Cu", "Cu", "Cu", "Au", "Au", "Au", "Au", "Au", "Cu", "Cu", "Cu", "Cu", "Cu", "Cu", "Cu", "Cu", "Cu", "Cu", "Cu", "Cu", "Cu", "Cu", "Cu", "Au", "Au", "Au", "Au", "Au", "Cu", "Cu", "Cu", "Cu", "Cu", "Cu", "Cu", "Cu", "Cu", "Cu", "Cu", "Cu", "Cu", "Cu", "Cu", "Au", "Au", "Au", "Au", "Au", "Cu", "Cu", "Cu", "Cu", "Cu", "Cu", "Cu", "Cu", "Cu", "Cu", "Cu", "Cu", "Cu", "Cu", "Cu", "Au", "Au", "Au", "Au", "Au"], "positions_angstrom": [[-1.118, 0.884, 5.508], [-12.435, 0.884, 5.508], [-11.105, 2.067, 6.302], [-22.422, 2.067, 6.302], [-5.376, 0.134, 6.146], [-16.693, 0.134, 6.146], [-6.917, 1.157, 5.5], [-18.234, 1.157, 5.5], [-3.79, 1.349, 6.277], [-15.107, 1.349, 6.277], [-3.675, 3.916, 6.505], [-14.992, 3.916, 6.505], [-9.489, 0.938, 6.467], [-20.806, 0.938, 6.467], [-9.478, 3.449, 6.583], [-20.796, 3.449, 6.583], [-6.132, 3.438, 6.861], [-17.449, 3.438, 6.861], [-7.842, 2.287, 6.874], [-19.159, 2.287, 6.874], [-2.191, 0.112, 7.008], [-13.508, 0.112, 7.008], [-0.951, 3.43, 7.223], [-12.268, 3.43, 7.223], [-5.636, 0.897, 7.959], [-16.953, 0.897, 7.959], [-4.301, 2.605, 7.928], [-15.618, 2.605, 7.928], [-9.731, 4.888, 8.193], [-21.048, 4.888, 8.193], [-0.27, 0.979, 8.012], [-11.587, 0.979, 8.012], [-8.145, 1.214, 8.583], [-19.462, 1.214, 8.583], [-8.065, 3.75, 8.79], [-19.382, 3.75, 8.79], [-2.804, 1.268, 8.686], [-14.121, 1.268, 8.686], [-2.764, 3.77, 8.994], [-14.081, 3.77, 8.994], [-10.512, 3.242, 9.258], [-21.829, 3.242, 9.258], [-1.077, 2.526, 9.221], [-12.394, 2.526, 9.221], [-6.578, 0.004, 9.523], [-17.895, 0.004, 9.523], [-5.469, 3.215, 9.529], [-16.786, 3.215, 9.529], [-9.975, 0.722, 10.241], [-21.298, 0.722, 10.234], [-8.821, 2.48, 10.289], [-20.159, 2.476, 10.297], [-2.959, 0.027, 10.574], [-14.288, 0.023, 10.562], [-4.85, 0.731, 10.538], [-16.165, 0.736, 10.547], [-1.313, 1.284, 10.847], [-12.626, 1.266, 10.828], [-1.215, 3.808, 11.065], [-12.525, 3.796, 11.078], [-7.314, 1.224, 11.032], [-18.621, 1.231, 11.036], [-7.234, 3.738, 11.231], [-18.54, 3.75, 11.232], [-3.726, 3.446, 11.764], [-15.053, 3.445, 11.765], [-5.572, 2.435, 11.577], [-16.91, 2.437, 11.588], [-11.027, 0.035, 11.856], [-22.36, 0.039, 11.882], [-9.76, 3.382, 11.881], [-21.054, 3.408, 11.879], [-3.038, 0.792, 12.62], [-14.347, 0.784, 12.599], [-1.871, 2.58, 12.691], [-13.194, 2.542, 12.657], [-7.446, 4.882, 12.885], [-18.787, 4.908, 12.875], [-9.225, 0.888, 12.948], [-20.547, 0.943, 12.907], [-5.804, 0.991, 13.126], [-17.114, 0.99, 13.167], [-5.837, 3.536, 13.328], [-17.175, 3.535, 13.344], [-0.372, 1.358, 13.279], [-11.666, 1.368, 13.242], [-0.329, 3.826, 13.503], [-11.651, 3.843, 13.556], [-8.358, 3.672, 14.263], [-19.765, 3.773, 14.25], [-10.001, 2.567, 13.762], [-21.371, 2.588, 13.766], [-4.27, 4.676, 13.697], [-15.582, 4.661, 13.67], [-2.999, 3.171, 14.272], [-14.272, 3.151, 14.236], [-16.967, 5.94, 16.235], [-12.31, 9.473, 15.35], [-30.739, 6.932, 16.355], [-26.125, 10.022, 16.436], [-21.577, 7.847, 16.54], [-19.318, 9.35, 16.109], [-14.782, 7.568, 16.048], [-32.841, 5.614, 16.34], [-28.253, 8.576, 16.352], [-23.705, 6.527, 16.369], [-17.032, 8.559, 16.422], [-12.546, 6.644, 16.485], [-30.643, 9.472, 16.125], [-26.014, 7.496, 16.108], [-21.53, 5.435, 16.351], [-19.28, 6.822, 16.279], [-14.633, 10.102, 16.354], [-33.048, 8.119, 16.491], [-28.37, 6.033, 16.124], [-23.756, 9.058, 16.296], [-18.428, 8.1, 18.484], [-13.895, 6.087, 18.593], [-31.957, 9.284, 18.499], [-27.455, 7.242, 18.376], [-22.936, 5.188, 18.495], [-20.646, 6.669, 18.555], [-16.098, 9.68, 18.535], [-11.66, 7.56, 18.627], [-29.791, 5.667, 18.365], [-25.268, 8.72, 18.448], [-18.374, 5.561, 18.39], [-13.879, 8.574, 18.372], [-32.022, 6.737, 18.551], [-27.531, 9.779, 18.544], [-22.999, 7.737, 18.566], [-20.647, 9.202, 18.5], [-16.122, 7.163, 18.428], [-11.679, 5.013, 18.392], [-29.739, 8.194, 18.455], [-25.215, 6.212, 18.486], [-19.876, 5.394, 20.665], [-15.349, 8.421, 20.665], [-33.456, 6.403, 20.665], [-28.929, 9.43, 20.665], [-24.402, 7.412, 20.665], [-17.612, 6.908, 20.665], [-13.085, 9.935, 20.665], [-31.193, 7.917, 20.665], [-26.666, 5.899, 20.665], [-22.139, 8.926, 20.665], [-19.876, 7.917, 20.665], [-15.349, 5.899, 20.665], [-33.456, 8.926, 20.665], [-28.929, 6.908, 20.665], [-24.402, 9.935, 20.665], [-17.612, 9.43, 20.665], [-13.085, 7.412, 20.665], [-31.193, 5.394, 20.665], [-26.666, 8.421, 20.665], [-22.139, 6.403, 20.665], [-16.858, 5.731, 22.81], [-12.331, 8.758, 22.81], [-30.438, 6.74, 22.81], [-25.911, 9.766, 22.81], [-21.385, 7.748, 22.81], [-19.121, 9.262, 22.81], [-14.594, 7.244, 22.81], [-32.702, 5.226, 22.81], [-28.175, 8.253, 22.81], [-23.648, 6.235, 22.81], [-16.858, 8.253, 22.81], [-12.331, 6.235, 22.81], [-30.438, 9.262, 22.81], [-25.911, 7.244, 22.81], [-21.385, 5.226, 22.81], [-19.121, 6.74, 22.81], [-14.594, 9.766, 22.81], [-32.702, 7.749, 22.81], [-28.175, 5.731, 22.81], [-23.648, 8.758, 22.81]]}, "run_times": ["search of a film's placings with PET-MAD (176 atoms): 232 s on 16 vCPUs (AMD EPYC).", "r²SCAN+rVV10 relaxation of a slab, 5 runs (80 to 176 atoms): 102 to 718 s each on 16 vCPUs (AMD EPYC, Intel Xeon).", "r²SCAN+rVV10 levels of a slab (176 atoms): 173 s on 16 vCPUs (AMD EPYC)."]}